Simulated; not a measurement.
{"formula": "CrSbI6", "space_group": "C2", "property": "orbital make-up of the electronic states", "method": {"name": "r²SCAN+U+rVV10 (U = 1 eV on Cr), with Löwdin's projections of the states", "program": "our DFT code", "known_error": "In our tests on eleven compounds of Cr to Ni, VASP's U, which acts on other orbitals than our DFT code's, gave the d states 1 to 9 points more of the valence edge, in one made the lowest empty state another band's, and moved the d states' centre up by up to 0.4 eV and the anion's p down by up to 0.6 in the five where those were compared, while another choice of orbitals often changes a share by 10 to 60% of itself."}, "notes": ["Our DFT code projects the states on free atoms' orbitals, made orthogonal by Löwdin's method, and our own script averages over energy, so counts and shares are approximate.", "A shell's centre is the mean energy of the middle 80% of its filled states, over all its element's atoms, and its marks are the means around their 10% and 90% points. Its count includes its share of the bonds, so a formally empty shell has one too.", "Energies are from the valence-band top, and states are counted down to −17 eV. A shell may have gaps between its marks, so its centre is a mean and needn't be a level. Weight in a distant band can pull a mark far out, and the centre too.", "The U lowers the filled states of the shell that it acts on and raises the empty ones, so these figures depend on its size.", "The shares of the highest filled and the lowest empty state are means over any states that are degenerate with them. Those within 0.3 eV can differ, since a flatter band nearby can outweigh that state.", "The rest of the states lies in shells that aren't named, such as most elements' outer s, or in no orbital, as between the atoms. Most metals' empty p shells aren't projected on, so their neighbours' counts and shares take in part of that weight.", "These states are calculated without spin–orbit coupling, which would split I 5p and Sb 5p.", "The remaining notes are on the crystal's structure and ground state.", "In our tests on five chlorides and bromides, the gap in r²SCAN with a U was up to 1.5 eV too narrow.", "r²SCAN+U+rVV10 can choose the wrong magnetic order, or give one to a crystal that really has none."], "structure": {"cell": {"a": 7.218, "b": 12.526, "c": 7.165, "beta": 109.21}, "sites": [["Cr", "2a", 0, 0, 0], ["Sb", "2a", 0, 0.6668, 0], ["I", "4c", 0.2331, 0.8476, 0.2478], ["I", "4c", 0.2302, -0.0014, 0.7605], ["I", "4c", 0.2312, 0.1537, 0.2445]], "relaxed_in": "r²SCAN+U+rVV10 (U = 1 eV on Cr)", "starting_structure": "a calculated one from the Open Quantum Materials Database"}, "values": {"filled_shells": {"Cr 3d": {"electrons_per_atom": 4.7, "centre_eV": -2.73, "lower_mark_eV": -4.0, "upper_mark_eV": -1.5}, "Sb 5s": {"electrons_per_atom": 2.0, "centre_eV": -8.25, "lower_mark_eV": -12.3, "upper_mark_eV": -0.7}, "Sb 5p": {"electrons_per_atom": 2.4, "centre_eV": null, "lower_mark_eV": null, "upper_mark_eV": -2.1}, "I 5p": {"electrons_per_atom": 5.2, "centre_eV": -2.13, "lower_mark_eV": -4.1, "upper_mark_eV": -0.7}}, "shares_within_0.3_eV_of_the_valence_band_top_percent": {"I 5p": 82, "Sb 5s": 14, "Cr 3d": 3, "the rest": 1}, "shares_within_0.3_eV_of_the_conduction_band_bottom_percent": {"Cr 3d": 47, "I 5p": 47, "Sb 5p": 2, "the rest": 4}, "shares_of_the_highest_filled_state_percent": {"I 5p": 82, "Sb 5s": 14, "Cr 3d": 3, "the rest": 1}, "shares_of_the_lowest_empty_state_percent": {"Cr 3d": 53, "I 5p": 41, "Sb 5p": 1, "the rest": 5}, "other_spins_edge_below_the_valence_band_top_eV": 0.12, "other_spins_edge_above_the_conduction_band_bottom_eV": 1.59, "top_and_bottom_have_opposite_spins": false}, "ground_state": {"method": "r²SCAN+U+rVV10", "program": "our DFT code", "energy_above_hull_meV_per_atom": 19, "magnetic_order": "ferromagnetic"}, "notes_on_the_results": {"notes": ["Part of Sb 5p lies far down, among the s bands, which pull its lower mark down to −10.4 eV, and can pull its centre too, which comes out at −4.16 eV, so neither is given as a value."]}, "run_times": {"this_property": ["Our DFT code, r²SCAN+U+rVV10 single point with density of states (8 atoms, 5×5×5 k-mesh, 800-point k-mesh for the density of states, spin-polarised): 82 s on 16 vCPUs (AMD EPYC)."]}}